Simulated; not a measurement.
{"formula": "K2Zn2Si8O19", "space_group": "C2", "property": "elastic stiffness", "method": {"name": "r²SCAN, from the stresses under strains of about 1% with the atoms relaxed, at 0 K", "program": "dft", "known_error": "In our tests of r²SCAN on semiconductors and insulators without moments, the bulk modulus was typically 6% from the measured one (167 crystals), and the shear modulus 4%, mostly too high (57)."}, "notes": ["The constants are the independent ones, in Voigt's notation, with x along a and y in the plane of a and b.", "The first three moduli are a polycrystal's, as Hill's means of Reuss's and Voigt's bounds, and they give the sound speeds and the Debye temperature. The hydrostatic bulk modulus is a single crystal's, in the limit of zero pressure. The minimum conductivity is Cahill's estimate of what vibrations alone would carry in the same solid fully disordered, at high temperature, and isn't the crystal's.", "An elastically stable crystal can still have unstable vibrations.", "The remaining notes are on the crystal's structure and ground state.", "The gap in r²SCAN is typically 20 to 30% too narrow, by our tests."], "structure": {"cell": {"a": 13.776, "b": 5.075, "c": 12.457, "beta": 107.15}, "sites": [["K", "4c", 0.123, 0, 0.1475], ["Zn", "4c", 0.1997, 0.037, 0.9115], ["Si", "4c", 0.0029, 0.6689, 0.6667], ["Si", "4c", 0.073, 0.5286, 0.9246], ["Si", "4c", 0.1255, 0.18, 0.4263], ["Si", "4c", 0.2051, 0.9453, 0.6601], ["O", "2a", 0, 0.6294, 0], ["O", "4c", 0.0138, 0.6412, 0.7988], ["O", "4c", 0.0345, 0.3933, 0.3963], ["O", "4c", 0.0822, 0.8937, 0.3789], ["O", "4c", 0.0824, 0.2159, 0.9288], ["O", "4c", 0.1075, 0.7524, 0.6447], ["O", "4c", 0.1771, 0.1647, 0.5601], ["O", "4c", 0.1821, 0.6781, 0.9661], ["O", "4c", 0.2061, 0.2558, 0.3603], ["O", "4c", 0.244, 0.072, 0.7816]], "relaxed_in": "r²SCAN", "starting_structure": "a calculated one from the Materials Project"}, "values": {"bulk_modulus_GPa": 50.2, "shear_modulus_GPa": 38.4, "young_modulus_GPa": 91.8, "poisson_ratio": 0.2, "elastically_stable": true, "elastic_constants_GPa": {"C11": 95.3, "C12": 3.1, "C13": 32.2, "C22": 83.6, "C23": 44.4, "C33": 160, "C44": 33.2, "C55": 39.1, "C66": 41.7, "C15": -12.3, "C25": 3.4, "C35": -15.4, "C46": 4.9}, "density_g_per_cm3": 2.94, "hydrostatic_bulk_modulus_GPa": 45.1, "bulk_modulus_bounds_GPa": [45.1, 55.4], "shear_modulus_bounds_GPa": [36.7, 40.1], "universal_anisotropy_index": 0.69, "bulk_over_shear_modulus": 1.31, "young_moduli_along_x_y_z_GPa": [86.4, 69.6, 122], "linear_compressibilities_along_x_y_z_per_TPa": [9.99, 10.7, 1.55], "longitudinal_sound_speed_km_per_s": 5.87, "transverse_sound_speed_km_per_s": 3.61, "mean_sound_speed_km_per_s": 3.98, "debye_temperature_K": 499, "minimum_lattice_thermal_conductivity_W_per_m_K": 1.3}, "ground_state": {"method": "r²SCAN", "program": "dft", "energy_above_hull_meV_per_atom": 0, "magnetic_order": "none"}, "run_times": {"this_property": ["r²SCAN relaxation in a fixed cell for the elastic constants, 9 runs (31 atoms, 48 k-points): from 26 s (4 steps) to 82 s (7 steps) on 16 vCPUs, summing to 6.8 min."]}}